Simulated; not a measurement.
{"formula": "Y2NiRuGa4", "space_group": "Amm2", "property": "plasma frequency and Fermi velocity", "method": {"name": "r²SCAN", "program": "The DFT code and BoltzTraP2 26.3.1", "known_error": "In our tests on 28 metals, its plasma frequencies missed the measured ones by 13% in the median and were mostly too high, most of all in the magnets Fe and FeSn, at 1.7 and 2.6 times the measured."}, "notes": ["BoltzTraP2 interpolated the bands from 630 irreducible k-points. The sums over the Fermi surface are at 300 K, without spin–orbit coupling. The plasma frequency is Drude's, unscreened. All electrons are taken to have one mean free path λ, which isn't calculated. Correlations that make electrons heavier are left out."], "values": {"plasma_frequency_eV": 3.53, "rms_fermi_velocity_1e5_m_per_s": 3.46, "resistivity_times_mean_free_path_1e-16_ohm_m2": 15.0, "lowest_plasma_frequency_eV": 2.42, "highest_plasma_frequency_eV": 4.5, "resistivity_times_mean_free_path_along_best_axis_1e-16_ohm_m2": 10.1, "resistivity_times_mean_free_path_along_worst_axis_1e-16_ohm_m2": 27.3}, "structure": {"cell": {"a": 6.817, "b": 4.111, "c": 10.148}, "sites": [["Y", "2a", 0, 0, 0], ["Y", "2b", 0.5, 0, 0.1396], ["Ni", "2a", 0, 0, 0.2806], ["Ru", "2b", 0.5, 0, 0.8596], ["Ga", "4c", 0.1867, 0, 0.7167], ["Ga", "4c", 0.2959, 0, 0.4216]], "relaxed_in": "r²SCAN", "starting_structure": "a calculated one from the Open Quantum Materials Database"}, "ground_state": {"method": "r²SCAN", "program": "dft", "energy_above_hull_meV_per_atom": 30, "magnetic_order": "none"}, "notes_on_the_results": {"notes": ["The plasma frequency is 4.50 eV along b, 3.37 along c and 2.42 along a, with a root mean square of 3.53. On their own k-mesh, these sums have 0.71 states per eV and atom at the Fermi level.", "The resistivity times λ is 10.1 × 10⁻¹⁶ Ω m² along b, 15.4 along c and 27.3 along a, with a harmonic mean of 15.0."]}, "run_times": {"this_property": ["r²SCAN single point with band energies (8 atoms, 320 k-points, bands at 102 k-points): 30 s on 4 vCPUs (AMD EPYC).", "r²SCAN single point with band energies, 4 runs (8 atoms, 320 k-points): from 12 s (bands at 320 k-points) to 18 s (bands at 630 k-points) on 16 vCPUs (AMD EPYC), summing to 60 s.", "BoltzTraP2, band interpolation and Boltzmann transport, 3 runs (8 atoms, 5 bands): from 4 s (102 irreducible k-points) to 5 s (630 irreducible k-points) on 4 vCPUs (AMD EPYC), summing to 13 s.", "Together these used 19 vCPU-minutes."]}}